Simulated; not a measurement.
{"material": "Ta(110) on Ti-ended Ti₂AlC(0001) (211 MAX structure)", "family": "metal films on conducting carbides and nitrides", "design": {"metal": "Ta(110)", "substrate": "Ti2AlC(0001):Ti"}, "interface": "Ta(110) on Ti-ended Ti₂AlC(0001) (211 MAX structure)", "metal_structure": "bcc", "model": "A clean film on a clean face, at 0 K. It is strained to a common cell with at least six of its atoms to a layer, and never to a smaller one or a multiple of that, even where the two lattices match, so it usually meets the face at many different sites. The work of adhesion is the work to part them, or twice the metal's surface energy if that is less. The contact angle follows from it by the Young–Dupré equation.", "method": "r²SCAN+rVV10 with PAW at 450 eV, in the DFT code. The learned potential PET-MAD searched for the face's reconstruction and the film's placing, and DFT relaxed the lowest that it found, with the ceramic's lower half held and the film's outer layers rigid. There is no dipole correction. Each material's crystal and surface energy, and an insulator's band edges, were calculated once beforehand, and aren't among this design's timed runs.", "check_against_measurements": {"summary": "The work of adhesion was compared with published wetting, mostly read at second hand (Samsonov 1980, Xiao 1996, Nicholas 1998, Frage 2002, and others). Nearly all is of liquid drops, whose works were divided by 0.78, the median ratio of the liquids' measured tensions to the calculated surface energies. Only six pairs on these crystals were scored, too few for a verdict. Changes between Ag, Cu, Co and Ni on TiN were 0.89 J/m² off, against 1.68 for predicting none. The one change of substrate was 2.7 J/m² off, against a single doubtful angle for Co on ZrN, so the least change is supported only for a change of metal. On TiN and TiC, Ag, Cu, Co and Sn came out 0.5 to 1.2 J/m² too high. Pairs that reacted in the laboratory or were disputed were left out, though some are allowed here, such as Co on TiC. The angle was not scored, and the height is unchecked. Those six are all on the rock salt structure. Two that were found later, Cu on Mo₂C and Ag on Ti₂SnC, were missed by 0.1 and 0.2 J/m². The second was calculated to wet fully, so its value is just twice silver's surface energy. The other structures are unchecked, as are films of Sb, Bi and compounds.", "properties": {"work of adhesion": {"bar": "missed, with an error in a change of 1.30 J/m² where at most 0.45 was allowed, on 4 independent changes where 8 were needed", "least_change_taken_as_resolved": "1.5 J/m²"}}}, "warnings": ["This face's ending names its highest atoms, or an ionic crystal's highest cation, which needn't make up its whole outer plane."], "work_of_adhesion_J_per_m2": 4.86, "work_to_part_J_per_m2": 4.86, "work_to_part_before_sides_relax_J_per_m2": 4.95, "work_to_part_by_PET_MAD_J_per_m2": 4.54, "given_back_as_sides_relax_J_per_m2": {"film": 0.06, "ceramic": 0.04}, "contact_angle_degrees": 46, "metal_surface_energy_J_per_m2": 2.86, "ceramic_surface_energy_mean_of_both_faces_J_per_m2": 2.33, "first_layer_above_highest_ceramic_atom_angstrom": 2.5, "first_layer_to_nearest_ceramic_atom": {"Ta–Al": {"least_angstrom": 7.23, "mean_angstrom": 7.25, "film_atoms": 11, "film_atoms_near_the_least": 11, "near_means_within_angstrom": 0.35}, "Ta–Ti": {"least_angstrom": 2.87, "mean_angstrom": 2.9, "film_atoms": 11, "film_atoms_near_the_least": 11, "near_means_within_angstrom": 0.35}, "Ta–C": {"least_angstrom": 3.7, "mean_angstrom": 3.82, "film_atoms": 11, "film_atoms_near_the_least": 11, "near_means_within_angstrom": 0.35}}, "in_the_top_angstrom_of_a_cell_of_the_bare_face": "1 Ti", "area_angstrom2": 80.5, "film_principal_strains": [-0.0136, -0.0335], "angle_as_laid_between_film_shortest_in_plane_bond_and_face_shortest_repeat_degrees": 0.0, "k_mesh": [5, 2, 1], "crystals": ["Ti₂AlC is indexed in P63/mmc, with a = 3.049 Å, c = 13.687 Å, as DFT relaxed it. It started from the Materials Project's entry mp-12990, which PET-MAD relaxed first."], "structure_relaxed_by_PET_MAD": {"cell_angstrom": [[-4.574, 2.641, 0.0], [-7.624, -13.204, 0.0], [0.0, 0.0, 32.082]], "elements": ["Al", "Al", "Al", "Al", "Al", "Al", "Al", "Al", "Al", "Al", "Ti", "Ti", "Ti", "Ti", "Ti", "Ti", "Ti", "Ti", "Ti", "Ti", "C", "C", "C", "C", "C", "C", "C", "C", "C", "C", "Ti", "Ti", "Ti", "Ti", "Ti", "Ti", "Ti", "Ti", "Ti", "Ti", "Al", "Al", "Al", "Al", "Al", "Al", "Al", "Al", "Al", "Al", "Ti", "Ti", "Ti", "Ti", "Ti", "Ti", "Ti", "Ti", "Ti", "Ti", "C", "C", "C", "C", "C", "C", "C", "C", "C", "C", "Ti", "Ti", "Ti", "Ti", "Ti", "Ti", "Ti", "Ti", "Ti", "Ti", "Ta", "Ta", "Ta", "Ta", "Ta", "Ta", "Ta", "Ta", "Ta", "Ta", "Ta", "Ta", "Ta", "Ta", "Ta", "Ta", "Ta", "Ta", "Ta", "Ta", "Ta", "Ta", "Ta", "Ta", "Ta", "Ta", "Ta", "Ta", "Ta", "Ta", "Ta", "Ta", "Ta", "Ta", "Ta", "Ta", "Ta", "Ta", "Ta", "Ta", "Ta", "Ta", "Ta", "Ta"], "positions_angstrom": [[-9.149, -8.803, 5.5], [-7.624, -11.444, 5.5], [-7.624, -6.162, 5.5], [-6.099, -8.803, 5.5], [-6.099, -3.521, 5.5], [-4.574, -6.162, 5.5], [-4.574, -0.88, 5.5], [-3.05, -3.521, 5.5], [-3.05, 1.76, 5.5], [-1.525, -0.88, 5.5], [-7.624, -9.683, 7.73], [-10.674, -9.683, 7.73], [-6.099, -7.042, 7.73], [-9.149, -7.042, 7.73], [-4.575, -4.402, 7.73], [-7.624, -4.402, 7.73], [-3.05, -1.761, 7.73], [-6.099, -1.761, 7.73], [-1.525, 0.88, 7.73], [-4.575, 0.88, 7.73], [-6.099, -10.564, 8.892], [-9.149, -10.564, 8.892], [-4.574, -7.923, 8.892], [-7.624, -7.923, 8.892], [-3.05, -5.282, 8.892], [-6.099, -5.282, 8.892], [-1.525, -2.641, 8.892], [-4.574, -2.641, 8.892], [-0.0, -0.0, 8.892], [-3.05, -0.0, 8.892], [-9.148, -8.803, 10.03], [-7.624, -11.444, 10.03], [-7.624, -6.162, 10.03], [-6.099, -8.803, 10.03], [-6.099, -3.521, 10.03], [-4.574, -6.162, 10.03], [-4.574, -0.88, 10.03], [-3.049, -3.521, 10.03], [-3.049, 1.76, 10.03], [-1.525, -0.88, 10.03], [-7.611, -9.684, 12.303], [-10.664, -9.683, 12.302], [-6.094, -7.043, 12.306], [-9.138, -7.044, 12.304], [-4.585, -4.399, 12.309], [-7.627, -4.401, 12.308], [-3.063, -1.755, 12.308], [-6.113, -1.756, 12.309], [-1.524, 0.882, 12.303], [-4.582, 0.884, 12.306], [-9.116, -8.817, 14.588], [-7.6, -11.454, 14.584], [-7.611, -6.172, 14.597], [-6.072, -8.817, 14.593], [-6.12, -3.517, 14.596], [-4.58, -6.166, 14.598], [-4.6, -0.87, 14.59], [-3.078, -3.511, 14.594], [-10.669, -11.446, 14.582], [-1.54, -0.875, 14.586], [-6.057, -10.583, 15.725], [-9.116, -10.578, 15.719], [-4.557, -7.934, 15.74], [-7.588, -7.941, 15.735], [-3.075, -5.274, 15.739], [-6.104, -5.284, 15.74], [-1.563, -2.626, 15.732], [-4.613, -2.627, 15.736], [0.008, -0.003, 15.72], [-3.07, 0.008, 15.726], [-7.562, -9.713, 16.892], [-10.626, -9.71, 16.883], [-6.071, -7.051, 16.907], [-9.097, -7.064, 16.901], [-4.604, -4.385, 16.91], [-7.625, -4.396, 16.909], [-3.109, -1.739, 16.902], [-6.151, -1.737, 16.906], [-1.517, 0.869, 16.878], [-4.609, 0.89, 16.888], [-4.816, -0.543, 19.409], [-2.059, -0.508, 19.416], [-3.904, 2.179, 19.424], [-5.825, -3.186, 19.416], [-3.024, -3.198, 19.408], [-6.874, -5.755, 19.434], [-4.063, -5.798, 19.429], [-7.878, -8.329, 19.439], [-9.671, -5.715, 19.439], [-8.802, -10.985, 19.431], [-10.64, -8.32, 19.432], [-5.776, 0.822, 21.809], [-3.018, 0.829, 21.809], [-0.264, 0.839, 21.814], [-6.739, -1.821, 21.814], [-3.967, -1.822, 21.81], [-7.736, -4.444, 21.824], [-4.947, -4.453, 21.819], [-8.742, -7.069, 21.825], [-5.954, -7.075, 21.825], [-9.706, -9.716, 21.818], [-6.943, -9.71, 21.822], [-4.902, -0.486, 24.251], [-2.13, -0.486, 24.251], [-3.932, 2.155, 24.251], [-5.872, -3.127, 24.251], [-3.1, -3.127, 24.251], [-6.842, -5.768, 24.251], [-4.07, -5.768, 24.251], [-7.813, -8.409, 24.251], [-9.615, -5.768, 24.251], [-8.783, -11.05, 24.251], [-10.585, -8.409, 24.251], [-5.803, 0.834, 26.582], [-3.031, 0.834, 26.582], [-0.258, 0.834, 26.582], [-6.773, -1.806, 26.582], [-4.001, -1.806, 26.582], [-7.743, -4.447, 26.582], [-4.971, -4.447, 26.582], [-8.714, -7.088, 26.582], [-5.941, -7.088, 26.582], [-9.684, -9.729, 26.582], [-6.912, -9.729, 26.582]]}, "structure_relaxed_by_DFT": {"cell_angstrom": [[-4.574, 2.641, 0.0], [-7.624, -13.204, 0.0], [0.0, 0.0, 32.082]], "elements": ["Al", "Al", "Al", "Al", "Al", "Al", "Al", "Al", "Al", "Al", "Ti", "Ti", "Ti", "Ti", "Ti", "Ti", "Ti", "Ti", "Ti", "Ti", "C", "C", "C", "C", "C", "C", "C", "C", "C", "C", "Ti", "Ti", "Ti", "Ti", "Ti", "Ti", "Ti", "Ti", "Ti", "Ti", "Al", "Al", "Al", "Al", "Al", "Al", "Al", "Al", "Al", "Al", "Ti", "Ti", "Ti", "Ti", "Ti", "Ti", "Ti", "Ti", "Ti", "Ti", "C", "C", "C", "C", "C", "C", "C", "C", "C", "C", "Ti", "Ti", "Ti", "Ti", "Ti", "Ti", "Ti", "Ti", "Ti", "Ti", "Ta", "Ta", "Ta", "Ta", "Ta", "Ta", "Ta", "Ta", "Ta", "Ta", "Ta", "Ta", "Ta", "Ta", "Ta", "Ta", "Ta", "Ta", "Ta", "Ta", "Ta", "Ta", "Ta", "Ta", "Ta", "Ta", "Ta", "Ta", "Ta", "Ta", "Ta", "Ta", "Ta", "Ta", "Ta", "Ta", "Ta", "Ta", "Ta", "Ta", "Ta", "Ta", "Ta", "Ta"], "positions_angstrom": [[-9.149, -8.803, 5.5], [-7.624, -11.444, 5.5], [-7.624, -6.162, 5.5], [-6.099, -8.803, 5.5], [-6.099, -3.521, 5.5], [-4.574, -6.162, 5.5], [-4.574, -0.88, 5.5], [-3.05, -3.521, 5.5], [-3.05, 1.76, 5.5], [-1.525, -0.88, 5.5], [-7.624, -9.683, 7.73], [-10.674, -9.683, 7.73], [-6.099, -7.042, 7.73], [-9.149, -7.042, 7.73], [-4.575, -4.402, 7.73], [-7.624, -4.402, 7.73], [-3.05, -1.761, 7.73], [-6.099, -1.761, 7.73], [-1.525, 0.88, 7.73], [-4.575, 0.88, 7.73], [-6.099, -10.564, 8.892], [-9.149, -10.564, 8.892], [-4.574, -7.923, 8.892], [-7.624, -7.923, 8.892], [-3.05, -5.282, 8.892], [-6.099, -5.282, 8.892], [-1.525, -2.641, 8.892], [-4.574, -2.641, 8.892], [-0.0, -0.0, 8.892], [-3.05, -0.0, 8.892], [-9.148, -8.803, 10.03], [-7.624, -11.444, 10.03], [-7.624, -6.162, 10.03], [-6.099, -8.803, 10.03], [-6.099, -3.521, 10.03], [-4.574, -6.162, 10.03], [-4.574, -0.88, 10.03], [-3.049, -3.521, 10.03], [-3.049, 1.76, 10.03], [-1.525, -0.88, 10.03], [-7.613, -9.69, 12.314], [-10.662, -9.686, 12.315], [-6.097, -7.05, 12.309], [-9.141, -7.051, 12.312], [-4.581, -4.402, 12.308], [-7.627, -4.406, 12.308], [-3.053, -1.756, 12.311], [-6.106, -1.758, 12.309], [-1.517, 0.882, 12.315], [-4.572, 0.885, 12.314], [-9.125, -8.818, 14.596], [-7.603, -11.457, 14.6], [-7.615, -6.169, 14.59], [-6.08, -8.815, 14.592], [-6.114, -3.519, 14.589], [-4.579, -6.164, 14.588], [-4.59, -0.879, 14.594], [-3.07, -3.518, 14.591], [-10.664, -11.452, 14.6], [-1.531, -0.883, 14.597], [-6.065, -10.579, 15.738], [-9.117, -10.58, 15.743], [-4.562, -7.927, 15.727], [-7.597, -7.933, 15.732], [-3.072, -5.277, 15.72], [-6.105, -5.281, 15.723], [-1.552, -2.641, 15.724], [-4.606, -2.637, 15.72], [0.015, -0.014, 15.741], [-3.057, -0.008, 15.732], [-7.574, -9.694, 16.908], [-10.632, -9.701, 16.907], [-6.079, -7.042, 16.911], [-9.108, -7.047, 16.908], [-4.605, -4.396, 16.915], [-7.629, -4.398, 16.914], [-3.097, -1.766, 16.917], [-6.146, -1.758, 16.917], [-1.512, 0.859, 16.907], [-4.598, 0.864, 16.91], [-4.819, -0.549, 19.418], [-2.084, -0.508, 19.416], [-3.935, 2.186, 19.414], [-5.784, -3.188, 19.418], [-3.0, -3.205, 19.42], [-6.854, -5.742, 19.41], [-4.024, -5.792, 19.413], [-7.91, -8.306, 19.413], [-9.684, -5.695, 19.41], [-8.836, -10.971, 19.415], [-10.673, -8.302, 19.415], [-5.759, 0.839, 21.834], [-3.02, 0.843, 21.836], [-0.283, 0.849, 21.835], [-6.706, -1.804, 21.824], [-3.937, -1.804, 21.83], [-7.723, -4.435, 21.815], [-4.921, -4.442, 21.819], [-8.758, -7.066, 21.814], [-5.956, -7.07, 21.812], [-9.734, -9.709, 21.83], [-6.97, -9.706, 21.821], [-4.895, -0.478, 24.174], [-2.123, -0.478, 24.174], [-3.925, 2.163, 24.174], [-5.865, -3.118, 24.174], [-3.093, -3.118, 24.174], [-6.836, -5.759, 24.174], [-4.063, -5.759, 24.174], [-7.806, -8.4, 24.174], [-9.608, -5.759, 24.174], [-8.776, -11.041, 24.174], [-10.578, -8.4, 24.174], [-5.796, 0.843, 26.504], [-3.024, 0.843, 26.504], [-0.252, 0.843, 26.504], [-6.766, -1.798, 26.504], [-3.994, -1.798, 26.504], [-7.737, -4.439, 26.504], [-4.964, -4.439, 26.504], [-8.707, -7.08, 26.504], [-5.935, -7.08, 26.504], [-9.677, -9.72, 26.504], [-6.905, -9.72, 26.504]]}, "notes_on_the_results": {"warnings": ["The ceramic itself would cleave for less than the work of adhesion, at 4.66 J/m²."]}, "run_times": ["search of a film's placings with PET-MAD (124 atoms): 45 s on 16 vCPUs (AMD EPYC).", "r²SCAN+rVV10 relaxation of a slab, 5 runs (44 to 124 atoms): 77 to 428 s each on 16 vCPUs (AMD EPYC, Intel Xeon)."]}